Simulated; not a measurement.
{"formula": "SrP2", "space_group": "P2_1/c", "property": "lattice thermal conductivity", "of": {"temperature_K": 300}, "method": {"name": "the phonons' Boltzmann equation with three-phonon, four-phonon and isotope scattering, and wave-like tunnelling between branches, on forces from r²SCAN", "program": "The DFT code, phono3py 4.13 and FourPhonon 1.3, with our own scripts for the force constants", "known_error": "In our test of r²SCAN near 300 K on 44 crystals that are bonded in three dimensions, it lay typically 13% above single crystals' measured values and 50% above polycrystals', and one in ten was off by a factor of 2."}, "notes": ["The conductivity is a mean over directions, for the perfect lattice as it is at 0 K, whether or not that survives to this temperature.", "The force constants were fitted to the forces in 78 randomly displaced supercells, with Born charges found by perturbation theory with r²SCAN.", "The strongest bonds set the cubic forces' share, which says little of a loosely held atom.", "The carriers' medians are weighted by the heat that each mode carries, and that of the free path needn't be the product of the other two. These medians follow whichever modes still carry the heat, so more scattering can raise them.", "Branches are counted from the lowest at each wavevector.", "The phonons' mesh has 405 wavevectors, and a listed mode's share of the heat is that of all its equivalent wavevectors together. The modes nearest Γ also stand for the longer waves that the mesh misses, so their shares, and those of the lowest frequencies, depend on the mesh.", "Tunnelling between branches is in the conductivity, and is left out of the shares of the heat and of the medians.", "The grains' walls are taken to scatter every phonon. The values by axis within one grain have the bulk crystal's tunnelling.", "An element's sites are numbered in the order in which the structure lists them.", "Wavevectors q are in the reciprocal axes of the conventional cell."], "structure": {"cell": {"a": 6.152, "b": 11.947, "c": 7.499, "beta": 126.8}, "sites": [["Sr", "2a", 0, 0, 0], ["Sr", "4e", 0.2907, 0.1667, 0.6869], ["P", "4e", 0.1609, 0.6932, 0.3326], ["P", "4e", 0.2912, 0.6319, 0.9345], ["P", "4e", 0.4309, 0.6017, 0.2831]], "relaxed_in": "r²SCAN", "starting_structure": "a calculated one from the Materials Project"}, "values": {"conductivity_W_per_m_K": 1.4, "conductivity_by_axis_W_per_m_K": {"a": 1.6, "b": 1.3, "c": 1.4}, "isotopically_pure_conductivity_W_per_m_K": 1.4, "conductivity_in_100_nm_grains_W_per_m_K": 1.1, "conductivity_by_axis_within_one_100_nm_grain_W_per_m_K": {"a": 1.2, "b": 0.92, "c": 1.1}, "frequency_below_which_heat_is_carried_in_100_nm_grains_cm-1": {"50%": 47, "90%": 114}, "percent_of_heat_by_the_lowest_three_branches_in_100_nm_grains": 60, "lattice_thermal_diffusivity_mm2_per_s": 0.94, "isochoric_heat_capacity_MJ_per_m3_K": 1.53, "heat_carriers": {"median_free_path_nm": 26, "median_speed_km_per_s": 2.5, "median_lifetime_ps": 10, "percent_of_heat_capacity_that_carries_half_the_heat": 0.53}, "frequency_below_which_heat_is_carried_cm-1": {"50%": 39, "90%": 103}, "percent_of_heat_by_frequency_cm-1": {"0 to 20": 16, "20 to 40": 38, "40 to 60": 20, "60 to 80": 10, "80 to 100": 6, "100 to 120": 5, "120 to 140": 2, "over 140": 4}, "percent_of_heat_by_branch": {"1": 22, "2": 27, "3": 21, "4": 4, "5": 4, "6": 3, "7 to 54": 20}, "modes_that_carry_the_most_heat": [{"branch": 2, "at": "q = (0, 0, 1/9)", "equivalent_wavevectors": 2, "frequency_cm-1": 18, "speed_km_per_s": 3.0, "lifetime_ps": 53, "percent_of_heat": 3.2}, {"branch": 1, "at": "q = (0, 1/5, 0)", "equivalent_wavevectors": 2, "frequency_cm-1": 15, "speed_km_per_s": 2.6, "lifetime_ps": 65, "percent_of_heat": 2.7}, {"branch": 1, "at": "q = (1/9, 0, −1/9)", "equivalent_wavevectors": 2, "frequency_cm-1": 19, "speed_km_per_s": 3.0, "lifetime_ps": 41, "percent_of_heat": 2.6}, {"branch": 1, "at": "q = (0, 0, 1/9)", "equivalent_wavevectors": 2, "frequency_cm-1": 17, "speed_km_per_s": 2.5, "lifetime_ps": 59, "percent_of_heat": 2.5}, {"branch": 3, "at": "q = (1/9, 1/5, 0)", "equivalent_wavevectors": 4, "frequency_cm-1": 45, "speed_km_per_s": 4.5, "lifetime_ps": 11, "percent_of_heat": 2.5}, {"branch": 2, "at": "q = (0, 1/5, 0)", "equivalent_wavevectors": 2, "frequency_cm-1": 17, "speed_km_per_s": 3.0, "lifetime_ps": 44, "percent_of_heat": 2.5}, {"branch": 3, "at": "q = (1/9, 0, 0)", "equivalent_wavevectors": 2, "frequency_cm-1": 38, "speed_km_per_s": 4.8, "lifetime_ps": 16, "percent_of_heat": 2.4}, {"branch": 3, "at": "q = (0, 1/5, 0)", "equivalent_wavevectors": 2, "frequency_cm-1": 24, "speed_km_per_s": 4.2, "lifetime_ps": 22, "percent_of_heat": 2.4}], "heat_capacity_weighted_anharmonic_linewidth_percent_of_frequency": 2.9, "cubic_forces_at_classical_thermal_displacements_percent_of_harmonic": 21, "four_phonon_percent_of_heat_carrying_phonons_scattering": 5, "tunnelling_percent_of_conductivity": 11}, "ground_state": {"method": "r²SCAN", "program": "dft", "energy_above_hull_meV_per_atom": 0, "magnetic_order": "none"}, "notes_on_the_results": {"notes": ["The conductivity would be 5% higher without four-phonon scattering, and 1% higher in the relaxation-time approximation.", "Our own correction for the longest sound waves, which phono3py's mesh samples poorly, gives 15% of the conductivity.", "Tunnelling isn't calculated again for the mean values without four-phonon scattering, with one isotope of each element and in grains, but is held at 0.16 W/(m K).", "By the fitted force constants, the lowest optical mode at Γ is 53 cm⁻¹, with 75% of its kinetic energy on Sr (75% on Sr2) and 25% on P (10% on P1); and the lowest mode of the waves that double the cell, at q = (0, 1/2, 0), is 35 cm⁻¹, with 62% of its kinetic energy on Sr (45% on Sr2 and 16% on Sr1) and 38% on P (13% on P1 and 13% on P3). Under 40 cm⁻¹ the fit can be off by tens of cm⁻¹, and can hide a weak instability.", "A separate calculation of its harmonic spectrum, by frozen waves, found no imaginary mode at its own wavevectors.", "The remaining notes are on the crystal's structure and ground state.", "At its size, the gap in r²SCAN is typically 20 to 40% too narrow, by our tests, and can be under half the real one."]}, "run_times": {"this_property": ["Drawing of randomly displaced supercells: 2 s on 4 vCPUs (AMD EPYC).", "r²SCAN single point, 82 runs: from 10 s (72 atoms, 3 k-points) to 70 s (90 atoms, 8 k-points) on 16 vCPUs, summing to 28 min.", "r²SCAN DFPT permittivity and Born charges with their ground state (18 atoms, 60 k-points, further k-points of its own for the field's response): 93 s on 16 vCPUs (AMD EPYC).", "phono3py and FourPhonon, phonon Boltzmann transport with three-phonon scattering and randomly sampled four-phonon processes, after a fit of force constants to given forces (18 atoms, 405 three-phonon q-points): 7.2 min on 16 vCPUs (AMD EPYC).", "Together these used 9.8 vCPU-hours."]}}